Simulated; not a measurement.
{"series": "On surfaces of AlF₃, Al(C₂H₅)₃ hands one C₂H₅ to a metal atom, and leaves with one of the surface's halogen atoms", "what_changes": "the face or the site", "about": "These values are gathered from the members' own records, and the series may have further members that aren't given here. A pair of members is compared in the methods that have both. The methods disagree on it if two put it in opposite orders, each by more than any stated margin, and it's otherwise too close to tell if one is within that margin. Signs are counted likewise. A percentage is null where the mean size is within the margin. Agreement between methods doesn't show that they're right.", "quantities": [{"quantity": "the barrier from the lowest earlier minimum on the surface to the saddle, in eV", "methods_and_checks": ["A model of a step in thermal atomic layer etching. Materials and reagents are varied systematically, so this pair needn't be a known or workable etch. A star marks what is bound to the surface. Each gas is the one written molecule, though some would condense or form dimers, as those of Al and Ga do strongly. Plane-wave PAW DFT on slabs in the DFT code, with no zero-point terms. A learned potential proposed the structures, r²SCAN+rVV10 converged them, and any other method is a single point on those. This sort missed our check against the temperatures at which chlorosilanes begin to exchange Cl for F on fluoride powders, which tests only an order. Over 14 cases, the path's highest point over the free reagent in r²SCAN+rVV10 put 16 of 22 like pairs (73%) in the measured order, where the mark was 75% and chance gives 50%. No other reagent or sort of surface was tested. Si(CH₃)₄, which doesn't react, lay above SiCl₄ on 5 of the 5 fluorides that have both values, where the mark was 5 of 6. No single step's measured barrier was found. RPBE has no dispersion term, so can put a state that dispersion binds, as it does a large adsorbed molecule, far too high. The methods' agreement is therefore also counted without it. A search with twice the effort and another seed led DFT to a highest saddle or a product over 0.1 eV lower in 8 of 28 repeated cases (by up to 1.19 eV), and to another sort of outcome in 3. On bare oxides alone, it found a lower one in 4 of 7. "], "members": [{"member": "α-AlF₃(01-12) at its fivefold site", "note": "F* + Al(C₂H₅)₃ → C₂H₅* + AlF(C₂H₅)₂. Al goes to a bridging F of the same Al atom. The path's last stretch only trades one F for another, and may not be needed. In r²SCAN+rVV10 this path's own products lie 2.4 eV above the saddle. No path was converged up to one of its minima, so a higher saddle may lie there. Its own record lists a doubt.", "r²SCAN+rVV10": 0.86, "HSE06-D3(BJ)": 0.94, "rev-vdW-DF2": 0.79, "RPBE": 0.96, "ωB97M-V": 0.8}, {"member": "α-AlF₃(01-12) at its sixfold site", "note": "F* + Al(C₂H₅)₃ → C₂H₅* + AlF(C₂H₅)₂. Al goes to a terminal F that isn't bonded to that Al atom. The path starts after a move of one of the surface's F, whose barrier is unknown. In r²SCAN+rVV10 this path's own products lie 1.6 eV above the saddle. No path was converged up to one of its minima, so a higher saddle may lie there. In r²SCAN+rVV10 another proposed path, which wasn't followed, has a saddle 0.9 eV lower. Its path ends far above the lowest product."}, {"member": "α-AlF₃(01-12) with one added AlF₃ unit", "note": "F* + Al(C₂H₅)₃ → C₂H₅* + AlF(C₂H₅)₂. Al goes to a terminal F of the same Al atom. The Al–F bond is already made at the path's start, and its forming may have a barrier. The barrier counts from a state in which one of the gas's ligands is also bonded to another metal atom than the reacting one, and so includes its release from there. In r²SCAN+rVV10 this path's own products lie 0.2 eV above the saddle. No path was converged up to one of its minima, so a higher saddle may lie there. Its own record lists a doubt. It counts from the gas bound at another site.", "r²SCAN+rVV10": 1.77, "HSE06-D3(BJ)": 1.66, "rev-vdW-DF2": 1.55, "RPBE": 0.71, "ωB97M-V": 1.72}], "agreement": {"margin": 0.03, "all methods but RPBE": {"on_each_member's_sign": {"agree": 2, "disagree": 0}, "on_each_pair's_order": {"agree": 1, "disagree": 0}}, "all methods": {"on_each_member's_sign": {"agree": 2, "disagree": 0}, "on_each_pair's_order": {"agree": 0, "disagree": 1}}, "HSE06-D3(BJ) against r²SCAN+rVV10": {"on_each_member's_sign": {"agree": 2, "disagree": 0}, "on_each_pair's_order": {"agree": 1, "disagree": 0}, "mean_difference": -0.015, "mean_absolute_difference_as_percent_of_the_mean_size": 7.2, "mean_absolute_difference_in_changes_between_members_as_percent_of_their_mean_size": 20.9}, "rev-vdW-DF2 against r²SCAN+rVV10": {"on_each_member's_sign": {"agree": 2, "disagree": 0}, "on_each_pair's_order": {"agree": 1, "disagree": 0}, "mean_difference": -0.145, "mean_absolute_difference_as_percent_of_the_mean_size": 11.0, "mean_absolute_difference_in_changes_between_members_as_percent_of_their_mean_size": 16.5}, "ωB97M-V against r²SCAN+rVV10": {"on_each_member's_sign": {"agree": 2, "disagree": 0}, "on_each_pair's_order": {"agree": 1, "disagree": 0}, "mean_difference": -0.055, "mean_absolute_difference_as_percent_of_the_mean_size": 4.2, "mean_absolute_difference_in_changes_between_members_as_percent_of_their_mean_size": 1.1}, "RPBE against r²SCAN+rVV10": {"on_each_member's_sign": {"agree": 2, "disagree": 0}, "on_each_pair's_order": {"agree": 0, "disagree": 1}, "mean_difference": -0.48, "mean_absolute_difference_as_percent_of_the_mean_size": 44.1, "mean_absolute_difference_in_changes_between_members_as_percent_of_their_mean_size": 127.5}}}, {"quantity": "the saddle's energy from the gas, in eV", "methods_and_checks": ["A model of a step in thermal atomic layer etching. Materials and reagents are varied systematically, so this pair needn't be a known or workable etch. A star marks what is bound to the surface. Each gas is the one written molecule, though some would condense or form dimers, as those of Al and Ga do strongly. Plane-wave PAW DFT on slabs in the DFT code, with no zero-point terms. A learned potential proposed the structures, r²SCAN+rVV10 converged them, and any other method is a single point on those. This sort missed our check against the temperatures at which chlorosilanes begin to exchange Cl for F on fluoride powders, which tests only an order. Over 14 cases, the path's highest point over the free reagent in r²SCAN+rVV10 put 16 of 22 like pairs (73%) in the measured order, where the mark was 75% and chance gives 50%. No other reagent or sort of surface was tested. Si(CH₃)₄, which doesn't react, lay above SiCl₄ on 5 of the 5 fluorides that have both values, where the mark was 5 of 6. No single step's measured barrier was found. RPBE has no dispersion term, so can put a state that dispersion binds, as it does a large adsorbed molecule, far too high. The methods' agreement is therefore also counted without it. A search with twice the effort and another seed led DFT to a highest saddle or a product over 0.1 eV lower in 8 of 28 repeated cases (by up to 1.19 eV), and to another sort of outcome in 3. On bare oxides alone, it found a lower one in 4 of 7. "], "members": [{"member": "α-AlF₃(01-12) at its fivefold site", "note": "F* + Al(C₂H₅)₃ → C₂H₅* + AlF(C₂H₅)₂. Al goes to a bridging F of the same Al atom. The path's last stretch only trades one F for another, and may not be needed. In r²SCAN+rVV10 this path's own products lie 2.4 eV above the saddle. No path was converged up to one of its minima, so a higher saddle may lie there. Its own record lists a doubt.", "r²SCAN+rVV10": -1.46, "HSE06-D3(BJ)": -1.2, "rev-vdW-DF2": -1.11, "RPBE": 0.61, "ωB97M-V": -1.42}, {"member": "α-AlF₃(01-12) at its sixfold site", "note": "F* + Al(C₂H₅)₃ → C₂H₅* + AlF(C₂H₅)₂. Al goes to a terminal F that isn't bonded to that Al atom. The path starts after a move of one of the surface's F, whose barrier is unknown. In r²SCAN+rVV10 this path's own products lie 1.6 eV above the saddle. No path was converged up to one of its minima, so a higher saddle may lie there. In r²SCAN+rVV10 another proposed path, which wasn't followed, has a saddle 0.9 eV lower. Its path ends far above the lowest product."}, {"member": "α-AlF₃(01-12) with one added AlF₃ unit", "note": "F* + Al(C₂H₅)₃ → C₂H₅* + AlF(C₂H₅)₂. Al goes to a terminal F of the same Al atom. The Al–F bond is already made at the path's start, and its forming may have a barrier. The barrier counts from a state in which one of the gas's ligands is also bonded to another metal atom than the reacting one, and so includes its release from there. In r²SCAN+rVV10 this path's own products lie 0.2 eV above the saddle. No path was converged up to one of its minima, so a higher saddle may lie there. Its own record lists a doubt.", "r²SCAN+rVV10": -0.49, "HSE06-D3(BJ)": -0.43, "rev-vdW-DF2": -0.29, "RPBE": 0.47, "ωB97M-V": -0.45}], "agreement": {"margin": 0.03, "all methods but RPBE": {"on_each_member's_sign": {"agree": 2, "disagree": 0}, "on_each_pair's_order": {"agree": 1, "disagree": 0}}, "all methods": {"on_each_member's_sign": {"agree": 0, "disagree": 2}, "on_each_pair's_order": {"agree": 0, "disagree": 1}}, "HSE06-D3(BJ) against r²SCAN+rVV10": {"on_each_member's_sign": {"agree": 2, "disagree": 0}, "on_each_pair's_order": {"agree": 1, "disagree": 0}, "mean_difference": 0.16, "mean_absolute_difference_as_percent_of_the_mean_size": 16.4, "mean_absolute_difference_in_changes_between_members_as_percent_of_their_mean_size": 20.6}, "rev-vdW-DF2 against r²SCAN+rVV10": {"on_each_member's_sign": {"agree": 2, "disagree": 0}, "on_each_pair's_order": {"agree": 1, "disagree": 0}, "mean_difference": 0.275, "mean_absolute_difference_as_percent_of_the_mean_size": 28.2, "mean_absolute_difference_in_changes_between_members_as_percent_of_their_mean_size": 15.5}, "ωB97M-V against r²SCAN+rVV10": {"on_each_member's_sign": {"agree": 2, "disagree": 0}, "on_each_pair's_order": {"agree": 1, "disagree": 0}, "mean_difference": 0.04, "mean_absolute_difference_as_percent_of_the_mean_size": 4.1, "mean_absolute_difference_in_changes_between_members_as_percent_of_their_mean_size": 0.0}, "RPBE against r²SCAN+rVV10": {"on_each_member's_sign": {"agree": 0, "disagree": 2}, "on_each_pair's_order": {"agree": 0, "disagree": 1}, "mean_difference": 1.51, "mean_absolute_difference_as_percent_of_the_mean_size": 155.4, "mean_absolute_difference_in_changes_between_members_as_percent_of_their_mean_size": 114.4}}}, {"quantity": "the adsorption energy, in eV", "methods_and_checks": ["A model of a step in thermal atomic layer etching. Materials and reagents are varied systematically, so this pair needn't be a known or workable etch. A star marks what is bound to the surface. Each gas is the one written molecule, though some would condense or form dimers, as those of Al and Ga do strongly. Plane-wave PAW DFT on slabs in the DFT code, with no zero-point terms. A learned potential proposed the structures, r²SCAN+rVV10 converged them, and any other method is a single point on those. This sort missed our check against the temperatures at which chlorosilanes begin to exchange Cl for F on fluoride powders, which tests only an order. Over 14 cases, the path's highest point over the free reagent in r²SCAN+rVV10 put 16 of 22 like pairs (73%) in the measured order, where the mark was 75% and chance gives 50%. No other reagent or sort of surface was tested. Si(CH₃)₄, which doesn't react, lay above SiCl₄ on 5 of the 5 fluorides that have both values, where the mark was 5 of 6. No single step's measured barrier was found. RPBE has no dispersion term, so can put a state that dispersion binds, as it does a large adsorbed molecule, far too high. The methods' agreement is therefore also counted without it. A search with twice the effort and another seed led DFT to a highest saddle or a product over 0.1 eV lower in 8 of 28 repeated cases (by up to 1.19 eV), and to another sort of outcome in 3. On bare oxides alone, it found a lower one in 4 of 7. "], "members": [{"member": "α-AlF₃(01-12) at its fivefold site", "note": "F* + Al(C₂H₅)₃ → C₂H₅* + AlF(C₂H₅)₂. The gas is bound as an adduct, by its Al to the surface's F. Its own record lists a doubt.", "r²SCAN+rVV10": -2.32, "HSE06-D3(BJ)": -2.14, "rev-vdW-DF2": -1.91, "RPBE": -0.35, "ωB97M-V": -2.23}, {"member": "α-AlF₃(01-12) at its sixfold site", "note": "F* + Al(C₂H₅)₃ → C₂H₅* + AlF(C₂H₅)₂. The gas is bound as an adduct, by its Al to the surface's F. Its own record lists a doubt.", "r²SCAN+rVV10": -2.03, "HSE06-D3(BJ)": -1.85, "rev-vdW-DF2": -1.6, "RPBE": -0.06, "ωB97M-V": -1.92}, {"member": "α-AlF₃(01-12) with one added AlF₃ unit", "note": "F* + Al(C₂H₅)₃ → C₂H₅* + AlF(C₂H₅)₂. The gas is bound as an adduct, by its Al to the surface's F. Its own record lists a doubt.", "r²SCAN+rVV10": -2.26, "HSE06-D3(BJ)": -2.09, "rev-vdW-DF2": -1.84, "RPBE": -0.23, "ωB97M-V": -2.17}], "agreement": {"margin": 0.03, "all methods but RPBE": {"on_each_member's_sign": {"agree": 3, "disagree": 0}, "on_each_pair's_order": {"agree": 3, "disagree": 0}}, "all methods": {"on_each_member's_sign": {"agree": 3, "disagree": 0}, "on_each_pair's_order": {"agree": 3, "disagree": 0}}, "HSE06-D3(BJ) against r²SCAN+rVV10": {"on_each_member's_sign": {"agree": 3, "disagree": 0}, "on_each_pair's_order": {"agree": 3, "disagree": 0}, "mean_difference": 0.177, "mean_absolute_difference_as_percent_of_the_mean_size": 8.0, "mean_absolute_difference_in_changes_between_members_as_percent_of_their_mean_size": 3.4}, "rev-vdW-DF2 against r²SCAN+rVV10": {"on_each_member's_sign": {"agree": 3, "disagree": 0}, "on_each_pair's_order": {"agree": 3, "disagree": 0}, "mean_difference": 0.42, "mean_absolute_difference_as_percent_of_the_mean_size": 19.1, "mean_absolute_difference_in_changes_between_members_as_percent_of_their_mean_size": 6.9}, "ωB97M-V against r²SCAN+rVV10": {"on_each_member's_sign": {"agree": 3, "disagree": 0}, "on_each_pair's_order": {"agree": 3, "disagree": 0}, "mean_difference": 0.0967, "mean_absolute_difference_as_percent_of_the_mean_size": 4.4, "mean_absolute_difference_in_changes_between_members_as_percent_of_their_mean_size": 6.9}, "RPBE against r²SCAN+rVV10": {"on_each_member's_sign": {"agree": 3, "disagree": 0}, "on_each_pair's_order": {"agree": 3, "disagree": 0}, "mean_difference": 1.99, "mean_absolute_difference_as_percent_of_the_mean_size": 90.3, "mean_absolute_difference_in_changes_between_members_as_percent_of_their_mean_size": 20.7}}}, {"quantity": "the reaction energy, in eV", "methods_and_checks": ["A model of a step in thermal atomic layer etching. Materials and reagents are varied systematically, so this pair needn't be a known or workable etch. A star marks what is bound to the surface. Each gas is the one written molecule, though some would condense or form dimers, as those of Al and Ga do strongly. Plane-wave PAW DFT on slabs in the DFT code, with no zero-point terms. A learned potential proposed the structures, r²SCAN+rVV10 converged them, and any other method is a single point on those. This sort missed our check against the temperatures at which chlorosilanes begin to exchange Cl for F on fluoride powders, which tests only an order. Over 14 cases, the path's highest point over the free reagent in r²SCAN+rVV10 put 16 of 22 like pairs (73%) in the measured order, where the mark was 75% and chance gives 50%. No other reagent or sort of surface was tested. Si(CH₃)₄, which doesn't react, lay above SiCl₄ on 5 of the 5 fluorides that have both values, where the mark was 5 of 6. No single step's measured barrier was found. RPBE has no dispersion term, so can put a state that dispersion binds, as it does a large adsorbed molecule, far too high. The methods' agreement is therefore also counted without it. A search with twice the effort and another seed led DFT to a highest saddle or a product over 0.1 eV lower in 8 of 28 repeated cases (by up to 1.19 eV), and to another sort of outcome in 3. On bare oxides alone, it found a lower one in 4 of 7. "], "members": [{"member": "α-AlF₃(01-12) at its fivefold site", "note": "F* + Al(C₂H₅)₃ → C₂H₅* + AlF(C₂H₅)₂. The surface after is in the lowest form that was found with the ligand on that atom, and not the path's own. Its own record lists a doubt.", "r²SCAN+rVV10": 0.36, "rev-vdW-DF2": 0.34, "RPBE": 0.73, "HSE06-D3(BJ)": 0.41, "ωB97M-V": 0.36}, {"member": "α-AlF₃(01-12) at its sixfold site", "note": "F* + Al(C₂H₅)₃ → C₂H₅* + AlF(C₂H₅)₂. The surface after is in the lowest form that was found with the ligand on that atom, and not the path's own. Its own record lists a doubt.", "r²SCAN+rVV10": -0.19, "rev-vdW-DF2": -0.2, "HSE06-D3(BJ)": -0.16, "ωB97M-V": -0.22}, {"member": "α-AlF₃(01-12) with one added AlF₃ unit", "note": "F* + Al(C₂H₅)₃ → C₂H₅* + AlF(C₂H₅)₂. Its own record lists a doubt.", "r²SCAN+rVV10": -0.31, "HSE06-D3(BJ)": -0.34, "rev-vdW-DF2": -0.38, "RPBE": -0.36, "ωB97M-V": -0.35}]}]}